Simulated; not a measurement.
{"formula": "YMnO3", "space_group": "P2_1/c", "property": "relaxed structure and formation energy", "method": {"name": "r²SCAN+U (U = 1.7 eV on Mn)", "program": "dft", "known_error": "On oxides and halides with a U in our tests, it missed measured formation enthalpies by 0.03 eV per atom and volumes by 1% on average. Its competing phases and elements may have used any of our builds. Put on one zero, their energies agreed within 0.13 meV per atom in nine of ten, but about one magnetic run in fifty ended in another state."}, "notes": ["A learned potential took the relaxation's first steps, and DFT finished it. No distortion of lower symmetry was looked for, except any that an order of spins or orbitals brings, so the crystal may be unstable against one.", "The hull is built from a list of measured and predicted phases of these elements, in the same method. Most of those were relaxed by a learned potential and then loosely by DFT, which in a few left the potential's cell as it was.", "The energies of the metals with a U, and of O₂, F₂ and Cl₂, each have a shift that is fitted to measured formation enthalpies.", "A label such as O1 counts that element's sites, in the structure's order.", "The formation energy is relative to hcp Y (ferromagnetic in r²SCAN, unlike the real metal; the moments lower that metal by about 40 meV per Y atom), Mn's fitted energy and O₂'s fitted energy.", "Its gap is called direct or indirect in the zone of the magnetic cell, which is twice as large as the crystal's primitive cell and folds its bands.", "In our tests on oxides, the gap in r²SCAN with a U missed measured ones by 0.5 eV on average, and was about as often too wide as too narrow.", "r²SCAN+U can choose the wrong magnetic order, or give one to a crystal that really has none."], "caution": "Some of these results are doubtful; see the notes after them.", "values": {"formation_energy_eV_per_atom": -2.959, "energy_above_hull_meV_per_atom": 88, "band_gap_eV": 1.79, "gap_is_direct": false, "least_direct_gap_eV": 1.84, "density_g_per_cm3": 5.03, "volume_Å3_per_atom": 12.66, "magnetic_order": "antiferromagnetic", "kind_of_order_is_decided_in_this_method": true, "net_moment_μB_per_formula_unit": 0.0, "dimensions_of_bonding": 3, "is_polar": false, "nearest_neighbours_Å": {"Mn–O": 1.92, "Y–O": 2.22}, "neighbours": {"Y": "6 O at 2.22 to 2.42 Å", "Mn": "5 O at 1.92 to 2.14 Å [distorted MnO₅ square pyramid]", "O1": "1 Mn at 1.94 Å and 3 Y (1 at 2.22, 1 at 2.25 and 1 at 2.42 Å)", "O2": "2 Mn at 1.93 and 2.14 Å and 2 Y at 2.22 and 2.28 Å", "O3": "2 Mn at 1.92 and 1.93 Å (130° apart) and 1 Y at 2.33 Å"}, "shortest_distances_of_other_pairs_Å": {"Mn–Mn": 3.05, "Y–Mn": 3.16, "Y–Y": 3.57}, "lowest_mixture_of_other_formulas": [{"formula": "Y2O3", "space_group": "Ia-3", "share_of_atoms": 0.4, "formation_energy_eV_per_atom": -3.96, "structure_is_from": "the Materials Project"}, {"formula": "YMn2O5", "space_group": "Pbam", "share_of_atoms": 0.32, "formation_energy_eV_per_atom": -2.673, "structure_is_from": "the Materials Project"}, {"formula": "Mn3O4", "space_group": "I4_1/amd", "share_of_atoms": 0.28, "formation_energy_eV_per_atom": -2.061}], "energy_above_that_mixture_meV_per_atom": 58}, "measured": ["Measured on YMnO3 (hexagonal, P63cm): density 5.14 g/cm³ (single crystal).", "Measured on YMnO3 (hexagonal, P63cm): optical gap 1.28 eV (single crystal, 298 K, absorption edge).", "Measured on YMnO3 (P63cm): optical gap 1.35 eV (powder, absorption edge).", "Measured on YMnO3 (hexagonal, P63cm): saturation moment per atom 0.04 μB (in a saturating field, average per Mn over oxygen-deficient strained film on Al2O3 with coexisting ferromagnetic and antiferromagnetic regions, SQUID magnetometry).", "Measured on YMnO3 (P63cm): volume 12.41 Å³/atom (293 K, diffraction).", "Measured on YMnO3 (P63cm): volume 12.52 Å³/atom (200 K, diffraction)."], "structure": {"cell": {"a": 5.607, "b": 6.613, "c": 6.83, "beta": 91.38}, "sites": [["Y", "4e", 0.153, 0.1563, 0.331], ["Mn", "4e", 0.388, 0.6989, 0.4319], ["O", "4e", 0.0846, 0.6698, 0.879], ["O", "4e", 0.2923, 0.0984, 0.0247], ["O", "4e", 0.4327, 0.6353, 0.1616]], "relaxed_in": "r²SCAN+U (U = 1.7 eV on Mn)", "before_relaxation": {"source": "a calculated one from the Alexandria database", "space_group": "P2_1/c", "cell": {"a": 5.712, "b": 6.681, "c": 6.904, "beta": 91.31}, "sites": [["Y", "4e", 0.1546, 0.157, 0.3311], ["Mn", "4e", 0.3861, 0.6989, 0.4311], ["O", "4e", 0.0827, 0.6689, 0.8776], ["O", "4e", 0.2928, 0.0996, 0.0256], ["O", "4e", 0.4347, 0.6338, 0.1604]]}}, "notes_on_the_results": {"notes": ["Through its 6 O, Y shares edges with 3 Y and 2 Mn, and corners with 2 Y (Y–O–Y 120°) and 5 Mn. Through its 5 O, Mn shares edges with 2 Y and 1 Mn, and corners with 5 Y and 2 Mn (Mn–O–Mn 130°).", "The crystal lies 88 meV per atom above another structure of this formula, a measured one (COD 2011820) in space group P6_3cm. That structure has a formation energy of −3.046 eV per atom and 12.5 Å³ per atom, and is listed with 30 atoms in its primitive cell. On its own mesh of k-points, that structure's gap is 1.3 eV in r²SCAN+U (a full calculation may find another magnetic order, and a gap that differs by about 1 eV).", "Occupations of the d shells' natural orbitals, out of 1 for each spin, with U = 1.7 eV on Mn: Mn, majority 1.00, 0.99 × 2, 0.97, 0.48 and minority 0.26, 0.12, 0.09, 0.08, 0.07.", "The electrons with a U may settle in several states, and this is the lowest that a search found in this cell."]}, "run_times": {"relaxation_and_ground_state": ["The learned potential PET-OMat, first guess at the structure, which DFT may not use (20 atoms): 10 s on 4 vCPUs (AMD EPYC).", "r²SCAN+U single point, 6 runs (20 atoms, spin-polarised): from 16 s (36 k-points, light settings) to 34 s (32 k-points, light settings) on 4 vCPUs (Intel Xeon), summing to 2.6 min.", "r²SCAN+U single point, 14 runs (spin-polarised): from 9 s (20 atoms, 36 k-points, light settings) to 54 s (40 atoms, 72 k-points) on 16 vCPUs, summing to 4.5 min.", "r²SCAN+U search for the lowest filling of the orbitals, 2 runs (spin-polarised, light settings): 38 s (40 atoms, 8 k-points) and 45 s (20 atoms, 12 k-points) on 4 vCPUs (Intel Xeon).", "r²SCAN+U relaxation, 2 runs (spin-polarised, 6 steps): 27 s (20 atoms, 36 k-points) and 33 s (40 atoms, 18 k-points) on 16 vCPUs (Intel Xeon).", "r²SCAN+U single point with band energies, 3 runs (40 atoms, 72 k-points, spin-polarised): from 23 s to 82 s (both of those: bands at 10 k-points) on 16 vCPUs, summing to 3.0 min.", "Together these used 2.5 vCPU-hours."]}}